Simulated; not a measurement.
{"step": "Mo(C6H6)(CO)3* → Mo(C6H6)(CO)2* + CO*", "covered_by": "O*, 20 in the cell, or 11.4 a nm²", "abbreviations": {"C6H6": "benzene, C6H6"}, "face": "Mo(110)", "about": "Part of a network of reactions for the thermal atomic layer deposition of Mo on itself. The slab was cut from the crystal at rev-vdW-DF2's lattice (a = 3.149 Å), and is 6.7 Å thick, with its lowest 50% of atoms held. In rev-vdW-DF2's tests of this slab with Cl, CO and an adatom, a finer k-mesh than the energies' moved an energy of adsorption by up to 0.03 eV (1.5%), a wider cell (where the site was the same) by 0.02 eV (0.8%), and more held layers by 0.02 eV (0.9%), where the percentages are of those energies' mean size. ", "method": "Plane-wave PAW DFT in our DFT code. rev-vdW-DF2 made the structures and vibrations, from starts that learned potentials proposed, and r²SCAN+rVV10, optB88-vdW and RPBE are single points on those structures. optB88-vdW is close kin to rev-vdW-DF2, so their agreement shows little. RPBE has no dispersion, so it binds large fragments too weakly, to the slab and to each other. A star marks what is adsorbed. Energies are electronic, with no zero-point energy unless they say so. PET-MAD ran with D3 dispersion. The slab is Mo100, with its lowest 50 atoms held, in a cell of 1.75 nm² by 25 Å, with a dipole correction. Its k-mesh is 2×2 shifted for structures and 3×3 for energies, which are extrapolated from a Gaussian smearing of 0.2 eV. Each energy had a search for lower electronic states. rev-vdW-DF2's also tested for a magnet, and the other methods have spin only where it found one. In a bond or a structure the slab's atoms are marked (s) and the layer's (l), and z is from the slab's highest atom under the layer alone. Atoms count as bonded within 1.22 times the sum of their covalent radii plus 0.1 Å, and hollows of different stacking aren't told apart. Wavenumbers are with the slab held still, so by the reduced mass the stretch of a bond to one of its atoms is too low, by up to about half where that atom is much the lighter. The layer is held still too, so the stretch of a heavy atom's bond to one of its light atoms can be several times too low. The layer's copies are spectators, and whatever the equation names is added to them. Every structure has that same count, which stay whole on the slab but are arranged anew, and its energy is taken against the layer alone, as its own search arranged it, which needn't be the lowest way. What is added can squeeze the spectators into the rest of a small cell, which can cost more than on a wide face at this coverage. Only a metal atom that is added, bare or in a complex, may bond to spectators, and not if one of its ligands is their like. Any other bond to one counts as another species, and so as another step. Whether such a layer would form, or last at a process's temperature, isn't tested here. Each reactant and product is at its lowest found, in a cell of its own with the whole layer. But Mo(C6H6)(CO)3* was sought by landing the free molecule, so a lower form may lie behind a barrier. A path may pass through such a form, and the values still count from the given one.", "the_layer_alone_in_rev-vdW-DF2": {"copies_by_their_bonds": {"O to 3 Mo": 16, "O to 4 Mo": 4}}, "search": "The learned potential PET-MAD began 18 scans and 40 guesses with the bonds half made, tried tops in 64 further arrangements of the spectators, and refined the lowest. DFT tried 2 of its lowest paths, and a lower one may exist. Moves between sites, of the spectators too, are taken to be faster than the step.", "known_errors": ["Against 15 barriers of small molecules on Ru, Rh, Ir and NiAl, derived from measurements (three are those of functionals that match molecular beams, one of them RPBE), the mean absolute error was 0.41 eV (46% of the mean size) in rev-vdW-DF2, 0.50 (55%) in r²SCAN+rVV10, 0.35 (39%) in optB88-vdW and 0.16 (18%) in RPBE. On average rev-vdW-DF2 put the 7 from the gas 0.56 eV (77%) too low, the 5 splittings on the surface 0.29 eV (31%) too low and the 3 recombinations 0.28 eV (22%) too high. In rev-vdW-DF2, 29 differences between them of over 0.2 eV (0.87 on average) were 58% off, and 86% had the right sign. So rev-vdW-DF2 missed our pass mark (0.2 eV and 25%, with differences under 50% off and 85% right in sign). RPBE met it. Trends between faces are barely tested. No measured case had a halogen, a precursor or a large ligand, or was on Mo or a silicide.", "In all 26 whole reactions that were checked against tabulated enthalpies (of metal halides, carbonyls and RuO₄), all four methods put the way from the gaseous precursor to the film too far uphill, by a mean 1.6 to 1.9 eV a molecule (47% to 57% of the mean size). Their spread doesn't show this error, and how it's shared among the steps is unknown.", "That check is of clean faces. Among spectators only two values were checked, water's binding among O on Ru and CO's barrier to burning among O on Rh (with 0.44 of a layer, against the measured 0.5), and the mean absolute error was 0.18 eV (20% of the mean size) in rev-vdW-DF2, 0.33 (37%) in r²SCAN+rVV10, 0.18 (21%) in optB88-vdW and 0.27 (30%) in RPBE. These are too few for a pass.", "A lower arrangement may exist. A fragment that is no step's reactant has seldom had such a start.", "Of 161 random states and tops on covered faces, a search twice as long from another seed found one lower by over 0.1 eV for 29 (18%), by 1.12 eV at most, and only a higher one for 25. It found one for 1 of the 2 that had none.", "In 14 random cases with no spin in the narrower cells, VASP's r²SCAN+rVV10 gave the saddles' heights over their two ends within 0.008 eV of this program's on average (1.0% of their mean size), and 0.04 eV at worst."], "outcome": "The top is a saddle that was converged on DFT's forces, with a negative curvature along its mode. DFT relaxations from its two sides gave the structures before and after it. Those could stop at 0.05 eV/Å, so either may be a shelf and no true minimum.", "top_above_the_reactants_eV": {"covered": {"rev-vdW-DF2": 0.35, "r²SCAN+rVV10": 0.33, "optB88-vdW": 0.37, "RPBE": 0.42, "range": "0.09 eV, 24% of their mean size (0.04 eV without RPBE)"}, "clean": {"rev-vdW-DF2": 0.48, "r²SCAN+rVV10": 0.48, "optB88-vdW": 0.49, "RPBE": 0.55}}, "top_above_the_free_molecule_eV": {"covered": {"rev-vdW-DF2": -1.6, "r²SCAN+rVV10": -2.14, "optB88-vdW": -1.37, "RPBE": 1.67, "range": "3.81 eV, 225% of their mean size (0.77 eV without RPBE)", "signs": "differ, but only by RPBE's"}, "clean": {"rev-vdW-DF2": -4.84, "r²SCAN+rVV10": -5.37, "optB88-vdW": -4.57, "RPBE": -2.12}}, "top_above_the_products_eV": {"covered": {"rev-vdW-DF2": 1.43, "r²SCAN+rVV10": 1.51, "optB88-vdW": 1.34, "RPBE": 1.33, "range": "0.18 eV, 13% of their mean size (0.17 eV without RPBE)"}, "clean": {"rev-vdW-DF2": 0.72, "r²SCAN+rVV10": 0.82, "optB88-vdW": 0.75, "RPBE": 0.93}}, "reaction_energy_eV": {"covered": {"rev-vdW-DF2": -1.08, "r²SCAN+rVV10": -1.19, "optB88-vdW": -0.97, "RPBE": -0.91, "range": "0.28 eV, 27% of their mean size (0.22 eV without RPBE)", "signs": "agree"}, "clean": {"rev-vdW-DF2": -0.23, "r²SCAN+rVV10": -0.34, "optB88-vdW": -0.26, "RPBE": -0.39}}, "rise_of_the_top_from_the_clean_face_eV": {"rev-vdW-DF2": 3.24, "r²SCAN+rVV10": 3.23, "optB88-vdW": 3.21, "RPBE": 3.79, "range": "0.58 eV, 17% of their mean size (0.03 eV without RPBE)", "signs": "agree"}, "rates": {"about": "By transition-state theory, at kT/h over the highest in free energy of the top and the two sides, with no tunnelling, diffusion or count of equivalent paths. Where two fragments meet, a constant is per site, and is to be multiplied by both coverages. The adsorbate's atoms vibrate harmonically on a rigid slab, with imaginary modes and those under 50 cm⁻¹ raised to that, which understates the entropy of what is loosely bound. They leave out the layer's own vibrations and the entropy of its arrangements.", "°C": [200, 300, 400], "forward": {"rev-vdW-DF2_zero_point_change_to_the_top_eV": -0.02, "rev-vdW-DF2_prefactor_over_the_top_at_300_°C_per_s": "3.0e+12", "log10_rate_constant_per_s": {"rev-vdW-DF2": [8.9, 9.6, 10.0], "r²SCAN+rVV10": [9.2, 9.8, 10.2], "optB88-vdW": [8.7, 9.4, 9.9], "RPBE": [8.2, 9.0, 9.5], "range": [1.0, 0.8, 0.7], "range_without_RPBE": [0.5, 0.4, 0.3]}}, "backward": {"rev-vdW-DF2_zero_point_change_to_the_top_eV": -0.01, "rev-vdW-DF2_prefactor_over_the_top_at_300_°C_per_s": "1.0e+13", "log10_rate_constant_per_s": {"rev-vdW-DF2": [-2.2, 0.5, 2.4], "r²SCAN+rVV10": [-3.1, -0.2, 1.8], "optB88-vdW": [-1.2, 1.3, 3.1], "RPBE": [-1.1, 1.4, 3.1], "range": [2.0, 1.6, 1.3], "range_without_RPBE": [1.9, 1.5, 1.3]}}, "from_the_gas": {"about": "Of an ideal gas that is trapped at every collision, and then either leaves or takes this step, on 15 sites a nm². It assumes a free way to where the path begins, which may be a ready hole in the layer, so the real chance may be orders of magnitude lower.", "collisions_per_site_and_s_at_10_Pa": [5000.0, 4600.0, 4200.0], "log10_chance_per_collision_if_the_way_in_is_free": {"rev-vdW-DF2": [0.0, 0.0, 0.0], "r²SCAN+rVV10": [0.0, 0.0, 0.0], "optB88-vdW": [0.0, 0.0, 0.0], "RPBE": [-26.4, -23.3, -21.0], "range": [26.4, 23.3, 21.0], "range_without_RPBE": [0.0, 0.0, 0.0]}}}, "in_rev-vdW-DF2": {"apart": {"Mo(C6H6)(CO)3*": "Mo to 3 Mo; C to 4 Mo; O to 2 Mo; C to 3 Mo (×2); O to 1 Mo (×2)", "Mo(C6H6)(CO)2*": "Mo to 4 Mo; C to 4 Mo; O to 2 Mo; C to 3 Mo; O to 1 Mo", "CO*": "C to 4 Mo; O to 2 Mo"}, "along_the_path": {"before": {"eV_against_the_top_on_the_structures_mesh": -0.16, "parting_Mo1–C16_Å": 2.06, "bonded": "Mo to 3 Mo; C to 4 Mo; O to 2 Mo; C to 3 Mo (×2); O to 1 Mo (×2)"}, "top": {"eV_against_the_top_on_the_structures_mesh": 0.0, "parting_Mo1–C16_Å": 2.47, "bonded": "Mo to 4 Mo; C to 3 Mo (×2); O to 2 Mo; C to 2 Mo; O to 1 Mo (×2)"}, "after": {"eV_against_the_top_on_the_structures_mesh": -0.28, "parting_Mo1–C16_Å": 3.16, "bonded": "Mo to 4 Mo; C to 3 Mo (×3); O to 2 Mo; O to 1 Mo"}}, "at_the_top": {"bonds_to_the_slab_Å": {"Mo1–Mo(s)": [2.67, 3.0, 3.02, 3.38], "C14–Mo(s)": [2.16, 2.17, 2.5], "O15–Mo(s)": [2.15, 2.16], "C16–Mo(s)": [1.99, 2.4], "O17–Mo(s)": [2.5], "C18–Mo(s)": [2.16, 2.26, 2.37], "O19–Mo(s)": [2.14]}, "own_bonds_Å": {"Mo1–C2": 2.37, "Mo1–C4": 2.36, "C2–C4": 1.41, "Mo1–C6": 2.32, "C4–C6": 1.41, "Mo1–C8": 2.35, "C6–C8": 1.43, "Mo1–C10": 2.42, "C8–C10": 1.42, "Mo1–C12": 2.4, "C2–C12": 1.44, "C10–C12": 1.4, "Mo1–C14": 2.05, "C14–O15": 1.32, "Mo1–C16": 2.47, "C16–O17": 1.22, "Mo1–C18": 2.15, "C18–O19": 1.28}, "bader_charge_e": -1.59, "bader_charges_e": {"Mo1": 1.14, "C2": -0.1, "C4": -0.07, "C6": -0.09, "C8": -0.09, "C10": -0.06, "C12": -0.08, "C14": -0.08, "O15": -1.07, "C16": 0.37, "O17": -1.09, "C18": 0.05, "O19": -1.07}, "work_function_eV": {"the_layer_alone": 6.07, "with_it": 4.96}, "wavenumbers_cm-1": "34i 63 64 101 130 159 168 227 238 248 280 308 323 332 350 363 364 396 403 429 441 475 492 500 524 532 584 595 633 785 875 899 948 964 970 981 989 997 1024 1138 1146 1149 1192 1256 1325 1358 1431 1441 1478 1509 1577 3105 3107 3114 3117 3121 3126", "to_the_nearest_spectators_Å": ["O15–O(l) 2.50", "C16–O(l) 2.53", "C18–O(l) 2.67"], "structure_Å": "Mo1 0.00 0.00 2.24; C2 -0.82 1.14 4.15; H3 -1.53 1.96 4.11; C4 -1.29 -0.19 4.20; H5 -2.36 -0.39 4.21; C6 -0.36 -1.26 4.15; H7 -0.71 -2.29 4.11; C8 1.03 -0.98 4.11; H9 1.74 -1.80 4.05; C10 1.51 0.36 4.10; H11 2.57 0.55 4.00; C12 0.59 1.42 4.08; H13 0.93 2.45 4.00; C14 -1.81 -0.15 1.29; O15 -3.07 -0.41 1.59; C16 -0.51 2.33 1.60; O17 -0.48 3.34 2.28; C18 0.89 -1.84 1.56; O19 0.93 -3.01 2.07; Mo(s) 2.25 -1.19 0.01; Mo(s) 1.44 1.35 -0.02; Mo(s) -0.50 -1.18 -0.10; Mo(s) -1.34 1.51 -0.01; Mo(s) -3.11 -1.84 -0.02; Mo(s) -4.06 0.74 0.06; Mo(s) 0.48 3.86 0.02; Mo(s) 0.43 -3.65 0.10; O(l) -5.51 -0.02 1.20; O(l) 1.89 2.98 1.17; O(l) -1.53 -2.80 0.95"}}, "notes": ["Some of the clean face's values are from a cell of another width.", "In RPBE the reactant lies above the free molecule at this structure, so barriers and rates from that state mean little there."], "doubts": ["The barrier to getting through the layer from the gas has no estimate here, and may be what limits this step.", "Some of these results are doubtful; see the notes after them."], "notes_on_the_results": {"doubts": ["On PET-MAD 14 of 112 starts of Mo(C6H6)(CO)3* on the clean face broke up, so it may split as it lands. Its state is only the lowest that stayed whole."]}, "run_times": ["a search for a fragment's layers with the learned potential PET-MAD (137 atoms): 3,365 s on 16 vCPUs (AMD EPYC).", "anneals by molecular dynamics, and relaxations with a learned potential, and not DFT (120 atoms): 127 s on one shared H100.", "relaxations with a learned potential, and not DFT (120 atoms): 2 s on one shared H100.", "rev-vdW-DF2 relaxation of a slab in our DFT code, 5 runs (120 atoms): 97 to 383 s each on 16 vCPUs (AMD EPYC).", "rev-vdW-DF2 single point on a slab in our DFT code, with a search for lower electronic states, 3 runs (120 atoms): 42 to 709 s each on 16 vCPUs (AMD EPYC).", "a search for a fragment's poses with the learned potential PET-MAD (119 atoms): 2,247 s on 16 vCPUs (AMD EPYC).", "a search for a step's saddles with the learned potential PET-MAD, 2 runs (119 to 139 atoms): 1,753 to 2,180 s each on 16 vCPUs (AMD EPYC).", "a search for a fragment's poses among spectators with the learned potential PET-MAD (139 atoms): 1,205 s on 16 vCPUs (Intel Xeon).", "rev-vdW-DF2 search for a saddle and its ends in our DFT code, with the learned potential PET-MAD choosing the steps (139 atoms): 6,839 s on 16 vCPUs (Intel Xeon).", "r²SCAN+rVV10 single point on a slab in our DFT code, with a search for lower electronic states, 2 runs (120 to 139 atoms): 326 to 415 s each on 16 vCPUs (AMD EPYC).", "optB88-vdW single point on a slab in our DFT code, with a search for lower electronic states, 2 runs (120 to 139 atoms): 104 to 118 s each on 16 vCPUs (AMD EPYC).", "RPBE single point on a slab in our DFT code, with a search for lower electronic states, 2 runs (120 to 139 atoms): 86 to 114 s each on 16 vCPUs (AMD EPYC).", "a run of our DFT code that needed more memory (139 atoms): 463 s on 16 vCPUs (Intel Xeon).", "rev-vdW-DF2 single point on a slab in our DFT code, with a search for lower electronic states (139 atoms): 823 s on 32 vCPUs (Intel Xeon).", "rev-vdW-DF2 force constants of an adsorbate by finite differences in our DFT code, 4 runs (139 atoms): 1,447 to 2,708 s each on 16 vCPUs (AMD EPYC, Intel Xeon)."]}